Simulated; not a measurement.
{"property": "core-level binding energies and their shifts (XPS)", "surface": "Ru(0001), with a quarter layer of O in hcp hollows (2×2)", "species": "TiBr4 (titanium tetrabromide), adsorbed whole. Its Ti is bonded to 1 O and 2 Ru of the surface; 1 of its Br is bonded to 1 Ru of the surface; 2 of its Br are each bonded to 2 Ru of the surface. Within the slab 1 Ru–O bond opened and 1 Ru–O bond formed.", "structure_from": "r²SCAN+rVV10 in our DFT code relaxed it, after a search with a learned potential. It's the lowest structure found in which the adsorbate stays whole, but the search also met a lower product of a reaction. In that functional it lies at -3.43 eV from the clean slab and the free adsorbate.", "series": ["Core levels after adsorption of compounds of Ti on Ru(0001), with a quarter layer of O in hcp hollows (2×2), changing the ligands", "Core levels after adsorption of the compounds MBr4 on Ru(0001), with a quarter layer of O in hcp hollows (2×2), changing the central atom M", "Core levels after adsorption of TiBr4 on the metals, nitrides and oxides that meet in selective deposition, changing the surface", "Core levels after adsorption of TiBr4 on Ru(0001), changing how the surface is ended"], "slab": "The slab was cut from the bulk crystal, with 4 atomic layers. The lowest 2 are held at the bulk's places. Here its cell has 64 Ru, 4 O, Ti and 4 Br in all, on 1.01 nm², which makes 0.99 of the added species per nm².", "definition": "A binding energy is the energy that takes one electron out of that atom's core shell, with the other electrons relaxed and the nuclei held, as in the main line of an X-ray photoelectron spectrum (XPS). It counts from the Fermi level. For a shift from a gas, the clean face's work function is added. A shift is this line less the other, so that a positive one is a higher binding energy. Its initial-state part is the change in the depth of the shell's Kohn–Sham level without a hole, and its final-state part is the rest, which is negative where the hole is better screened. Satellites, multiplets and vibrations are left out.", "method": "Plane-wave PAW DFT in VASP 6.6.1, in r²SCAN, RPBE and PBEsol, all on that one structure, with a cutoff of 450 eV, real-space projectors, Gaussian smearing of 0.15 eV, a shifted 3×3 mesh, and the Coulomb kernel cut off across the vacuum. The PAW files are Ru, O, Ti_sv and Br_GW. Each energy is the difference of two self-consistent total energies, with and without the hole (ΔSCF). The hole is spherical and has no spin, and the rest of the core is frozen. The runs have no spin. The electron goes to the Fermi level. Our own classical correction, for a charge and its mirror image with the calculated dipole, takes out the repulsion of the hole's periodic images. Charges are Bader's, from critic2, and count the hole's own. They're only a rough guide to a shift, since a hole makes its atom's basin swell, and the border between two atoms of one element moves easily. So a species' gain of Bader electrons overstates what the hole draws from the slab, most of all where its atom is bonded to the surface. A bond here is a distance within about 0.4 Å of the sum of two covalent radii.", "scale": "The calculation gives only differences, so each functional is made to match one measured line of each element, which no shift depends on: Ti 2p3/2 at 453.8 eV from the Fermi level in titanium (as given by the X-Ray Data Booklet); Br 3d5/2 at 77.36 eV in HBr gas (as given by Beach, 1985); Ru 3d5/2 at 280 eV from the Fermi level in ruthenium (as given by the X-Ray Data Booklet); O 1s at 539.9 eV in H2O gas (as given by Ozaki et al., 2016).", "known_errors": "Our lab check was on faces of metals, clean and with atoms or small molecules. r²SCAN missed 19 measured shifts of the substrate's own top atoms by 0.07 eV on average, or 20% of their mean size (RPBE by 0.06 eV and PBEsol by 0.06 eV), and by 0.1 at most, and had the right sign in 15 of the 15 of 0.2 eV or more. It missed 34 binding energies by 0.20 eV on average, or 0.05% (RPBE by 0.26 eV and PBEsol by 0.27 eV), and by 0.7 at most. In a change of those from one species or surface to another it missed by 0.29 eV, or 23% of the changes' mean size. That met our own marks. It had no case like this one, with such a species on this sort of substrate, so these values' errors may be larger. A transition metal's own line in a compound is less sure: r²SCAN missed 6 measured shifts of Ti, Cr, Fe and Co between gases by 0.45 eV on average, or 18% (HSE06 by 0.30 eV). The scale of Ti is set in a metallic crystal, and carries over to other materials less well. On such scales r²SCAN's binding energies of gases were off from measurements by -0.1 to +0.1 eV for Sn, -1.2 to -0.3 eV for Ti, -1.1 to -0.3 eV for Cr, +0.3 to +0.4 eV for Fe and +0.2 to +0.9 eV for Co (at most 0.3%), and no other element was tested. A distance between such a line and another element's has that error too, and shifts between like compounds should be surer. On the molecules by which we chose the PAW files, r²SCAN's shifts differed on average from those of all-electron PySCF, whose whole core relaxes, by 0.09 eV for Ti (3%; 3 molecules; 0.10 eV in the final-state part alone), 0.08 eV for Br (3%; 4 molecules; 0.01 eV in the final-state part alone), 0.34 eV for Ru (5%; 3 molecules; 0.07 eV in the final-state part alone) and 0.03 eV for O (2%; 8 molecules; 0.05 eV in the final-state part alone). In tests on Al, Cu or Ru, a line moved by 0.02 eV on average and 0.07 at most with the holes twice as far apart, at the same coverage (6 holes, in PBEsol); by 0.01 eV on average and 0.02 at most with a finer k-mesh (6 holes, in PBEsol); by 0.04 eV on average and 0.14 at most with a cutoff of 600 eV and exact projectors (6 holes, in r²SCAN). At the top of a tall species the holes' distance moved one by 0.11 eV. No thicker slab of a metal was tested. No shift of a surface species from a free molecule was checked against measurements, and such a one also has the error of the face's vacuum level. The lines are for this coverage, and include the field of the species in the other cells. In three PBEsol tests outside metals, a quarter of the coverage moved a line by 0.14 to 0.37 eV, or 14 to 27% of the species' change to the vacuum level. A line also depends on its structure: bonds 0.02 Å shorter moved one molecule's Hf 4f by 0.22 eV.", "doubts_on_the_structure": ["It counts as whole, but has 1 Br–Ti bond stretched by over 18%, and so has gone part of the way to a reaction."], "not_calculated": "The lines of 1 further sort of atom in or beside the species.", "substrate": {"about": "Its own lines are of a hole in a supercell of 96 atoms of the bulk crystal, at the slab's calculated lattice. The scales' crystals have lattices of their own, so even a pure metal's line can differ a little from the one that sets its scale.", "binding_energy_eV": {"Ru 3d5/2": {"r²SCAN": 279.99, "RPBE": 280.0, "PBEsol": 279.99}}, "clean_face's_work_function_eV": {"r²SCAN": 5.21, "RPBE": 5.02, "PBEsol": 5.3}, "work_function_with_the_species_in_r²SCAN_eV": 5.41}, "lines": [{"line": "Ti 2p3/2", "atom": "Ti1", "which_is": "Ti in TiBr4, bonded to 4 Br, and to O and 2 Ru of the surface", "atoms_like_it_with_itself": 1, "bond_lengths_ang": {"Br": [2.38, 2.56, 2.61, 2.86], "surface O": [1.82], "surface Ru": [2.63, 3.04]}, "height_over_the_clean_face's_outermost_heavy_atom_ang": 1.2, "doubt": "So cases with and without spin compare poorly.", "binding_energy_eV": {"RPBE": 455.2, "PBEsol": 455.18}, "shifts": [{"from": "free TiBr4's Ti bonded to 4 Br", "eV": {"RPBE": -3.52, "PBEsol": -3.27}, "initial-state_part_in_r²SCAN_eV": -0.43, "final-state_part_in_r²SCAN_eV": -3.2}], "in_r²SCAN": {"bader_charge_without_and_with_the_hole_e": [1.82, 1.45], "species'_gain_of_bader_electrons_with_the_hole": 1.2, "correction_for_the_hole's_images_already_included_eV": 0.0}}, {"line": "Br 3d5/2", "atom": "Br2", "which_is": "Br in TiBr4, bonded to Ti, and to 2 Ru of the surface", "atoms_like_it_with_itself": 1, "bond_lengths_ang": {"Ti": [2.86], "surface Ru": [2.61, 2.62]}, "height_over_the_clean_face's_outermost_heavy_atom_ang": 1.1, "binding_energy_eV": {"r²SCAN": 68.95, "RPBE": 69.06, "PBEsol": 69.09}, "shifts": [{"from": "free TiBr4's Br bonded to Ti", "eV": {"r²SCAN": -1.88, "RPBE": -1.87, "PBEsol": -1.66}, "initial-state_part_in_r²SCAN_eV": 0.68, "final-state_part_in_r²SCAN_eV": -2.56}], "in_r²SCAN": {"bader_charge_without_and_with_the_hole_e": [-0.36, 0.05], "species'_gain_of_bader_electrons_with_the_hole": 0.69, "correction_for_the_hole's_images_already_included_eV": 0.0}}, {"line": "Br 3d5/2", "atom": "Br3", "which_is": "Br in TiBr4, bonded to Ti, and to 2 Ru of the surface", "atoms_like_it_with_itself": 1, "bond_lengths_ang": {"Ti": [2.61], "surface Ru": [2.6, 2.75]}, "height_over_the_clean_face's_outermost_heavy_atom_ang": 1.1, "binding_energy_eV": {"r²SCAN": 69.4, "RPBE": 69.47, "PBEsol": 69.47}, "shifts": [{"from": "free TiBr4's Br bonded to Ti", "eV": {"r²SCAN": -1.43, "RPBE": -1.46, "PBEsol": -1.27}, "initial-state_part_in_r²SCAN_eV": 1.03, "final-state_part_in_r²SCAN_eV": -2.46}], "in_r²SCAN": {"bader_charge_without_and_with_the_hole_e": [-0.44, 0.01], "species'_gain_of_bader_electrons_with_the_hole": 0.67, "correction_for_the_hole's_images_already_included_eV": 0.0}}, {"line": "Br 3d5/2", "atom": "Br4", "which_is": "Br in TiBr4, bonded to Ti, and to Ru of the surface", "atoms_like_it_with_itself": 1, "bond_lengths_ang": {"Ti": [2.56], "surface Ru": [2.56]}, "height_over_the_clean_face's_outermost_heavy_atom_ang": 1.4, "binding_energy_eV": {"r²SCAN": 68.71, "RPBE": 68.8, "PBEsol": 68.81}, "shifts": [{"from": "free TiBr4's Br bonded to Ti", "eV": {"r²SCAN": -2.13, "RPBE": -2.13, "PBEsol": -1.93}, "initial-state_part_in_r²SCAN_eV": 0.16, "final-state_part_in_r²SCAN_eV": -2.29}], "in_r²SCAN": {"bader_charge_without_and_with_the_hole_e": [-0.47, 0.03], "species'_gain_of_bader_electrons_with_the_hole": 0.67, "correction_for_the_hole's_images_already_included_eV": -0.01}}, {"line": "Br 3d5/2", "atom": "Br5", "which_is": "Br in TiBr4, bonded to Ti", "atoms_like_it_with_itself": 1, "bond_lengths_ang": {"Ti": [2.38]}, "height_over_the_clean_face's_outermost_heavy_atom_ang": 3.5, "binding_energy_eV": {"r²SCAN": 68.28, "RPBE": 68.4, "PBEsol": 68.39}, "shifts": [{"from": "free TiBr4's Br bonded to Ti", "eV": {"r²SCAN": -2.56, "RPBE": -2.53, "PBEsol": -2.36}, "initial-state_part_in_r²SCAN_eV": -0.61, "final-state_part_in_r²SCAN_eV": -1.95}], "in_r²SCAN": {"bader_charge_without_and_with_the_hole_e": [-0.51, 0.04], "species'_gain_of_bader_electrons_with_the_hole": 0.79, "correction_for_the_hole's_images_already_included_eV": -0.13}}, {"line": "Ru 3d5/2", "atom": "Ru6", "which_is": "surface Ru bonded to 9 Ru, and to Br and Ti of the species", "atoms_like_it_with_itself": 1, "bond_lengths_ang": {"Ru": "2.58 to 2.81", "species Br": [2.6], "species Ti": [3.04]}, "height_over_the_clean_face's_outermost_heavy_atom_ang": -1.2, "binding_energy_eV": {"r²SCAN": 279.76, "RPBE": 279.78, "PBEsol": 279.79}, "shifts": [{"from": "the substrate's own line", "eV": {"r²SCAN": -0.23, "RPBE": -0.21, "PBEsol": -0.2}, "initial-state_part_in_r²SCAN_eV": -0.22, "final-state_part_in_r²SCAN_eV": -0.01}], "in_r²SCAN": {"bader_charge_without_and_with_the_hole_e": [-0.01, -0.29], "correction_for_the_hole's_images_already_included_eV": 0.0}}, {"line": "O 1s", "atom": "O7", "which_is": "surface O bonded to 3 Ru, and to Ti of the species", "atoms_like_it_with_itself": 1, "bond_lengths_ang": {"Ru": [2.18, 2.21, 2.21], "species Ti": [1.82]}, "height_over_the_clean_face's_outermost_heavy_atom_ang": 0.4, "binding_energy_eV": {"r²SCAN": 530.4, "RPBE": 530.45, "PBEsol": 530.69}, "in_r²SCAN": {"bader_charge_without_and_with_the_hole_e": [-1.02, -0.72], "correction_for_the_hole's_images_already_included_eV": 0.0}}, {"line": "Ru 3d5/2", "atom": "Ru8", "which_is": "surface Ru bonded to O and 9 Ru, and to Ti of the species", "atoms_like_it_with_itself": 1, "bond_lengths_ang": {"O": [2.18], "Ru": "2.54 to 2.76", "species Ti": [2.63]}, "height_over_the_clean_face's_outermost_heavy_atom_ang": -1.2, "binding_energy_eV": {"r²SCAN": 279.81, "RPBE": 279.84, "PBEsol": 279.84}, "shifts": [{"from": "the substrate's own line", "eV": {"r²SCAN": -0.18, "RPBE": -0.16, "PBEsol": -0.15}, "initial-state_part_in_r²SCAN_eV": -0.17, "final-state_part_in_r²SCAN_eV": -0.01}], "in_r²SCAN": {"bader_charge_without_and_with_the_hole_e": [0.03, -0.26], "correction_for_the_hole's_images_already_included_eV": 0.0}}, {"line": "Ru 3d5/2", "atom": "Ru9", "which_is": "surface Ru bonded to O and 9 Ru, and to Br of the species", "atoms_like_it_with_itself": 2, "bond_lengths_ang": {"O": [2.02], "Ru": "2.58 to 2.84", "species Br": [2.61]}, "height_over_the_clean_face's_outermost_heavy_atom_ang": -1.1, "binding_energy_eV": {"r²SCAN": 280.1, "RPBE": 280.09, "PBEsol": 280.11}, "shifts": [{"from": "the substrate's own line", "eV": {"r²SCAN": 0.1, "RPBE": 0.1, "PBEsol": 0.11}, "initial-state_part_in_r²SCAN_eV": 0.15, "final-state_part_in_r²SCAN_eV": -0.05}], "in_r²SCAN": {"bader_charge_without_and_with_the_hole_e": [0.29, -0.02], "correction_for_the_hole's_images_already_included_eV": 0.0}}], "agreement_of_the_functionals": {"shifts_whose_sign_they_agree_on": 7, "shifts_whose_sign_they_disagree_on": 0, "other_shifts_within_0.1_eV_of_zero_in_one_or_more": 1, "their_mean_span": "0.15 eV, or 10% of the shifts' mean size"}, "clean_face's_top_atoms'_binding_energies_in_r²SCAN_eV": ["O bonded to 3 Ru, 0.0 Å deep: 530.12", "Ru bonded to O and 9 Ru, 1.1 Å deep: 280.10", "Ru bonded to 9 Ru, 1.2 Å deep: 279.49", "Ru bonded to 12 Ru, 3.2 Å deep: 280.20"], "structure": {"about": "In Å, with z along the outward normal. The atoms with lines are numbered, and the rest of the species and the slab's nearest atoms follow.", "cell_ang": [[10.788, 0.0, 0.0], [-5.394, 9.343, 0.0], [0.0, 0.0, 22.0]], "atoms": ["Ti1 0.00 0.00 0.00", "Br2 -0.31 2.84 -0.10", "Br3 0.48 -2.56 -0.09", "Br4 2.47 0.68 0.16", "Br5 -0.58 0.03 2.31", "Ru6 1.11 -1.52 -2.39", "O7 -1.60 0.10 -0.88", "Ru8 -0.32 0.84 -2.47", "Ru9 -1.59 3.18 -2.35", "O -3.07 4.00 -1.25", "Ru -1.70 -1.46 -2.44", "Ru -2.95 0.83 -2.46", "Ru -0.28 -0.70 -4.49", "Ru 1.06 1.66 -4.46", "Ru 2.38 0.83 -2.40", "Ru -1.65 1.67 -4.52", "Ru 1.08 -3.03 -4.48", "Ru -0.29 3.94 -4.44", "Ru 3.69 -1.53 -2.39", "Ru 2.41 -0.70 -4.47", "Ru 2.43 -3.74 -2.41", "Ru 1.00 3.19 -2.34", "Ru -0.29 -3.77 -2.44", "Ru -2.99 3.98 -4.49", "Ru -0.29 5.55 -2.46", "Ru -4.43 3.15 -2.37", "O 2.49 4.02 -1.25", "O -5.68 -0.72 -1.25", "Ru -4.28 -1.53 -2.38"]}, "run_times": ["the ground state of a slab in VASP, in PBEsol and then RPBE and then r²SCAN (73 atoms): 1,999 s on 16 vCPUs (AMD EPYC).", "a core hole of a slab in VASP, in PBEsol and then RPBE and then r²SCAN, 9 runs (73 atoms): 1,601 to 2,948 s each on 16 vCPUs (AMD EPYC, Intel Xeon)."]}